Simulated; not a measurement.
{"formula": "Mg4PtAu", "space_group": "R-3m", "property": "relaxed structure and formation energy", "method": {"name": "r²SCAN", "program": "dft", "known_error": "On alloys and other crystals with few anions or none in our tests, it missed measured formation enthalpies by 0.05 eV per atom and volumes by 1.5% on average. Its competing phases and elements may have used any of our builds. Put on one zero, their energies agreed within 0.13 meV per atom in nine of ten, but about one magnetic run in fifty ended in another state."}, "notes": ["A learned potential took the relaxation's first steps, and DFT finished it. No distortion of lower symmetry was looked for, except any that an order of spins or orbitals brings, so the crystal may be unstable against one.", "The values with spin–orbit coupling rest on a further run, with no atom moved. All the others leave it out.", "The hull is built from a list of measured and predicted phases of these elements, in the same method. Most of those were relaxed by a learned potential and then loosely by DFT, which in a few left the potential's cell as it was.", "In our tests the cohesive energies of 22 transition metals missed by 0.4 eV per atom on average, and a compound carries its elements' errors in proportion.", "The states at the Fermi level are averaged over about 0.1 eV.", "A label such as Mg1 counts that element's sites, in the structure's order.", "The formation energy is relative to hcp Mg, fcc Pt and fcc Au.", "Our list of phases has no other structure of this formula, so none was compared."], "values": {"formation_energy_eV_per_atom": -0.55, "energy_above_hull_meV_per_atom": 76, "cohesive_energy_eV_per_atom": 3.21, "band_gap_eV": 0.0, "states_at_fermi_level_per_eV_per_atom": 0.33, "unenhanced_sommerfeld_coefficient_mJ_per_K2_per_mol_of_atoms": 0.79, "density_g_per_cm3": 6.45, "volume_Å3_per_atom": 20.98, "magnetic_order": "none", "formation_energy_with_spin_orbit_eV_per_atom": -0.545, "band_gap_with_spin_orbit_eV": 0.0, "states_at_fermi_level_with_spin_orbit_per_eV_per_atom": 0.32, "dimensions_of_bonding": 3, "is_polar": false, "nearest_neighbours_Å": {"Mg–Pt": 2.67, "Mg–Au": 2.76}, "neighbours": {"Mg1": "1 Pt at 2.67 Å, 3 Au at 2.76 Å and 6 Mg (3 at 3.15 and 3 at 3.27 Å)", "Mg2": "3 Pt at 2.70 Å, 1 Au at 2.83 Å and 6 Mg (3 at 3.08 and 3 at 3.15 Å)", "Pt": "8 Mg (2 at 2.67 and 6 at 2.70 Å) [cube]", "Au": "8 Mg (6 at 2.76 and 2 at 2.83 Å) [cube]"}, "lowest_mixture_of_other_formulas": [{"formula": "Mg2Pt", "space_group": "I4/mcm", "share_of_atoms": 0.5, "formation_energy_eV_per_atom": -0.739, "structure_is_from": "the Materials Project"}, {"formula": "Mg2Au", "space_group": "Pnma", "share_of_atoms": 0.5, "formation_energy_eV_per_atom": -0.512}], "energy_above_that_mixture_meV_per_atom": 76}, "structure": {"cell": {"a": 4.447, "c": 22.052}, "sites": [["Mg", "6c", 0, 0, 0.1209], ["Mg", "6c", 0, 0, 0.3718], ["Pt", "3a", 0, 0, 0], ["Au", "3b", 0, 0, 0.5]], "relaxed_in": "r²SCAN", "before_relaxation": {"source": "a calculated one from the Alexandria database", "space_group": "R-3m", "cell": {"a": 4.496, "c": 22.151}, "sites": [["Mg", "6c", 0, 0, 0.1208], ["Mg", "6c", 0, 0, 0.3711], ["Pt", "3a", 0, 0, 0], ["Au", "3b", 0, 0, 0.5]]}}, "notes_on_the_results": {"notes": ["No lower state came from starting with parallel spins."]}, "run_times": {"relaxation_and_ground_state": ["The learned potential PET-MAD, first guess at the structure, which DFT may not use (6 atoms): 15 s on 4 vCPUs (AMD EPYC).", "r²SCAN single point, 5 runs (6 atoms): from 8 s (108 k-points, spin-polarised) to 31 s (256 k-points, spin-polarised, light settings) on 4 vCPUs (Intel Xeon), summing to 1.7 min.", "r²SCAN relaxation (6 atoms, 338 k-points, 4 steps): 12 s on 4 vCPUs (Intel Xeon).", "r²SCAN single point with band energies (6 atoms, 392 k-points, bands at 180 k-points): 24 s on 4 vCPUs (Intel Xeon).", "r²SCAN single point with density of states (6 atoms, 196 k-points, 1,568-point k-mesh for the density of states): 24 s on 4 vCPUs (Intel Xeon).", "r²SCAN+SOC single point with density of states (6 atoms, 196 k-points, 1,568-point k-mesh for the density of states): 23 s on 16 vCPUs (Intel Xeon).", "Together these used 18 vCPU-minutes."]}}